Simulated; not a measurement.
{"formula": "Sc3Co8In", "space_group": "P3m1", "property": "magnetic ground state among collinear orders", "method": {"name": "r²SCAN", "program": "dft", "known_error": "On metals of V to Ni other than oxides and halides in our tests, it told rightly whether a magnet has a net moment or is an antiferromagnet in 82 of 96, made strong magnets' net moments 14% too large on average, and gave moments to 13 of 22 that have no magnetic order. Its competing phases and elements may have used any of our builds. Put on one zero, their energies agreed within 0.13 meV per atom in nine of ten, but about one magnetic run in fifty ended in another state."}, "notes": ["The moments are spins alone, and a site's is that within a sphere whose radius is about 0.4 of its atom's shortest bond.", "A label such as Sc1 counts that element's sites, in the structure's order.", "Moments that are too large can reverse the polarisation's sign, as they do in iron.", "r²SCAN puts the magnetic metals Cr, Fe and Co too low in energy beside many of their compounds, so one that has been made can seem unstable, most of all where that element is among its competing phases.", "In our tests r²SCAN made most magnetic metals' net moments too large, a few by over half. A weak moment can be several times too large, and even a large one may not be real."], "caution": "Some of these results are doubtful; see the notes after them.", "values": {"magnetic_order": "ferromagnetic", "kind_of_order_is_decided_in_this_method": true, "net_moment_μB_per_formula_unit": 11.11, "magnetisation_T": 0.78, "site_moments_μB": {"Sc1": -0.36, "Sc2": -0.41, "Sc3": -0.36, "Co1": 1.69, "Co2": 1.74, "Co3": 1.71, "Co4": 1.81}, "spin_polarisation_at_fermi_level_percent": -41, "list_of_orders": [{"order": "parallel spins", "energy_meV_per_magnetic_atom": 0}, {"order": "spins opposed in none of the Co1–Co3 pairs at 2.43 Å, none of the Co2–Co3 pairs at 2.45 Å, none of the Co1–Co4 pairs at 2.48 Å and all of the Co2–Co4 pairs at 2.51 Å", "energy_meV_per_magnetic_atom": 34}, {"order": "spins opposed in all of the Co1–Co3 pairs at 2.43 Å, none of the Co2–Co3 pairs at 2.45 Å, none of the Co1–Co4 pairs at 2.48 Å and none of the Co2–Co4 pairs at 2.51 Å", "energy_meV_per_magnetic_atom": 38}]}, "structure": {"cell": {"a": 4.852, "c": 8.108}, "sites": [["Sc", "1a", 0, 0, 0], ["Sc", "1a", 0, 0, 0.3788], ["Sc", "1b", "1/3", "2/3", 0.5133], ["Co", "1c", "2/3", "1/3", 0.4382], ["Co", "1c", "2/3", "1/3", 0.9458], ["Co", "3d", 0.4989, 0.5011, 0.1934], ["Co", "3d", 0.8341, 0.1659, 0.6901], ["In", "1b", "1/3", "2/3", 0.8814]], "relaxed_in": "r²SCAN", "starting_structure": "a calculated one from the Alexandria database"}, "ground_state": {"method": "r²SCAN", "program": "dft", "energy_above_hull_meV_per_atom": 3}, "notes_on_the_results": {"notes": ["By their coarse meshes of k-points, the list's energies can be several meV off.", "The polarisation is averaged over about 0.1 eV, and is negative since it favours the minority spin.", "The opposed moments on Sc are too small to count in the order's name, and over 0.5 μB they would make it ferrimagnetic.", "This is the lowest state found from 22 collinear starts. The list's distances and energies, per Co, are from rougher runs with fewer k-points, on the structure relaxed from parallel spins. With the two compared states relaxed and with the full k-points, the best other state lies 30 meV per Co higher. The list leaves out further states, from +41 up."]}}